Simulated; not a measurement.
{"formula": "LiPd2Tl", "space_group": "I4/mmm", "property": "surface energy and work function", "of": {"face": "(1 0 1)", "termination": "half a plane of Li, with Pd at 0.91 Å beneath it as cut"}, "method": {"name": "r²SCAN on a slab", "program": "dft", "known_error": "In our r²SCAN tests, work functions were 0.2 eV too low on average and up to 0.7 (37 faces of 16 crystals), and five elements' mean surface energies within 21% of measurement; compounds' are untested."}, "notes": ["The surface stress is rough: in our test on one face of a metal, it went from 0.8 to 1.9 N/m with the mesh and the thickness.", "The cut leaves half of one plane on each side, and a face that ends in a whole plane can have very different values.", "The cut breaks 22.5 Li–Pd (2.80 Å), 11.3 Li–Tl (2.94 Å), 11.3 Pd–Pd (2.94 Å) and 11.3 Pd–Tl (2.80 Å) bonds per nm², for the two new faces together.", "The slab is bare and stoichiometric. A learned potential (PET-OMat) chose its cut and starting positions, from which r²SCAN relaxed it. A reconstruction may have been missed, and no other thickness was tried.", "The values leave out spin–orbit coupling."], "caution": "The crystal's structure or ground state is in some doubt; see the notes after the results.", "structure": {"cell": {"a": 4.153, "c": 7.486}, "sites": [["Li", "2a", 0, 0, 0], ["Pd", "4d", 0, 0.5, 0.25], ["Tl", "2b", 0, 0, 0.5]], "relaxed_in": "r²SCAN", "starting_structure": "a calculated one from the Materials Project", "slab": {"atoms": 32, "thickness_A": 14.5, "surface_cell": {"a": 4.15, "b": 8.56, "gamma": 90.0}}}, "values": {"surface_energy_J_per_m2": 1.03, "work_function_eV": 3.32, "tensile_surface_stress_averaged_over_directions_N_per_m": -0.3, "outer_atoms_move_out_from_slab_middle_A": {"Li": -0.12}}, "ground_state": {"method": "r²SCAN", "program": "dft", "energy_above_hull_meV_per_atom": 0, "magnetic_order": "none"}, "notes_on_the_results": {"notes": ["Another cut of this face gives 1.03 J/m², as the mean of its two sides.", "The remaining notes are on the crystal's structure and ground state.", "Learned potentials relaxed some other structures of this formula and put them higher, and DFT didn't calculate them, so one may still be lower."]}, "run_times": {"this_property": ["The learned potential PET-OMat, first guess at the structure, which DFT may not use (4 atoms): 13 s on 4 vCPUs (AMD EPYC).", "The learned potential PET-OMat, screening and relaxations of candidate slabs, 3 runs (at most 112 atoms): from 30 s (1 face) to 1.8 min (13 faces) on 16 vCPUs (Intel Xeon), summing to 2.9 min.", "r²SCAN relaxation in a fixed cell, 4 runs (cell with vacuum): from 21 s (16 atoms, 81 k-points, 4 steps) to 40 s (32 atoms, 45 k-points, 4 steps) on 16 vCPUs (AMD EPYC), summing to 2.2 min.", "r²SCAN single point, 5 runs: from 18 s (8 atoms, 1,800 k-points) to 48 s (32 atoms, 98 k-points, cell with vacuum) on 16 vCPUs (AMD EPYC), summing to 2.7 min.", "r²SCAN single point, 3 runs: from 27 s (4 atoms, 3,528 k-points) to 46 s (8 atoms, 1,764 k-points) on 4 vCPUs (AMD EPYC), summing to 1.9 min.", "Together these used 2.2 vCPU-hours.", "These runs were for 4 cuts of its faces together."]}}